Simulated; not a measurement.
{"formula": "Tl3La2CeTe6", "space_group": "C2/m", "property": "band gap", "method": {"name": "HSE06, without phonons or spin–orbit coupling", "program": "dft", "known_error": "We have no test on such magnets, and in our tests on 44 magnetic insulators of 3d metals HSE06 missed the measured gap by 0.7 eV on average."}, "notes": ["The least direct gap is taken within one spin.", "Spin–orbit coupling, which is left out, splits a partly filled f shell, and may change this gap markedly.", "Coordinates of k are in the reciprocal axes of the conventional cell.", "The remaining notes are on the crystal's structure and ground state.", "r²SCAN leaves the 4f electron of trivalent Ce at the Fermi level, which can make an insulator a metal. A partly filled 4f shell has several states in r²SCAN, and a calculation can end in one that is up to 0.1 eV per atom above the lowest.", "r²SCAN+rVV10 can choose the wrong magnetic order, or give one to a crystal that really has none."], "caution": "Some of these results are doubtful; see the notes after them.", "structure": {"cell": {"a": 8.001, "b": 13.857, "c": 8.468, "beta": 108.36}, "sites": [["Tl", "2a", 0, 0, 0], ["Tl", "4g", 0, 0.3327, 0], ["La", "4h", 0, 0.1665, 0.5], ["Ce", "2d", 0, 0.5, 0.5], ["Te", "4i", 0.2443, 0, 0.7254], ["Te", "8j", 0.2403, 0.3345, 0.7245]], "relaxed_in": "r²SCAN+rVV10", "starting_structure": "a calculated one from the Alexandria database"}, "values": {"band_gap_eV": 1.31, "gap_type": "between opposite spins", "valence_top_at": "zone-boundary point k = (0, 0, 0.5)", "conduction_bottom_at": "zone-boundary point k = (0.5, 0.5, −0.5)", "least_direct_gap_eV": 2.11, "least_direct_gap_at": "zone-boundary point k = (0, 0, 0.5)", "band_gap_with_spin_orbit_eV": null}, "ground_state": {"method": "r²SCAN+rVV10", "program": "dft", "energy_above_hull_meV_per_atom": 0, "band_gap_eV": 1.01, "band_gap_with_spin_orbit_eV": 0.92, "magnetic_order": "ferromagnetic", "kind_of_order_is_decided_in_this_method": false}, "notes_on_the_results": {"notes": ["The valence top is in the minority spin, and the conduction bottom in the other.", "HSE06's state is the lower of two that were found with the d or f orbitals filled differently, by 2 meV per atom.", "HSE06 with spin–orbit coupling isn't set up here for magnets. The change that the coupling makes in r²SCAN+rVV10 would leave a gap of 1.22 eV, but what it does to this partly filled shell there needn't hold in HSE06.", "The remaining notes are on the crystal's structure and ground state.", "The magnetic order is undecided, since the lowest states are too close to rank with confidence.", "The magnetic order is in doubt, since the runs that ranked the orders may have filled the orbitals differently."]}, "run_times": {"this_property": ["HSE06 single point with band energies, with its SCF unconverged (12 atoms, 3×3×3 k-mesh, bands at 7 k-points, spin-polarised): 1.8 min on 16 vCPUs (Intel Xeon).", "HSE06 single point with band energies (12 atoms, 3×3×3 k-mesh, bands at 7 k-points, spin-polarised): 30 min on 16 vCPUs (Intel Xeon).", "HSE06 single point with band energies (12 atoms, 3×3×3 k-mesh, bands at 7 k-points, spin-polarised): 10 min on 32 vCPUs (Intel Xeon).", "PBEsol+U single point, 3 runs (12 atoms, 8 k-points, spin-polarised): 30 s to 5.0 min each on 4 vCPUs (Intel Xeon), summing to 6.1 min.", "PBEsol+U search for the lowest filling of the orbitals (12 atoms, 8 k-points, spin-polarised, light settings): 2.1 min on 4 vCPUs (Intel Xeon).", "Together these used 14 vCPU-hours."]}}